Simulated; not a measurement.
{"material": "amorphous SiO₂/largely crystalline HfO₂ with an oxide layer of 75% Sr and 25% Nb", "family": "dipole layers between amorphous silica and largely crystalline hafnia", "design": {"dopant": "Nb", "codopant": "Sr", "share": 75}, "added_cations_1e14_per_cm2": {"Nb": 1.81, "Sr": 5.44}, "method": "Learned potentials made this structure. NEP89 quenched the two films, and PET-MAD relaxed them, and then, with every mass set to 25 u, melted the middle of the stack at 5000 K, held it at 3200 K for 4.5 ps, cooled it to 1400 K in 9 ps and then to 100 K, and relaxed it. r²SCAN at 500 eV (PAW, Γ point, dipole correction) then relaxed it for up to 12 steps, towards 0.12 eV/Å. Atoms tagged 0 stayed where the potentials put them, and those tagged 2 moved as one body. The undoped stacks' and crystalline oxides' values were calculated beforehand in the DFT code, with the same PAW files. A threshold shift is the vacuum step of a blank, which is the same stack with a layer of HfO₂, less this stack's.", "check_against_measurements": "This method missed its check: for six elements, differences between mean shifts were 0.32 V off, where 0.25 was allowed and predicting no change gives 0.44. That supports a large change's direction, and not its size. The other quantities are unchecked. No measured shift was compared for Nb. Measured with Sr alone, in other stacks: the most negative of five caps of unknown dose (Kirsch et al., Applied Physics Letters, 2008), whose shifts were 0.25 to 0.6 V in size (Sivasubramani et al., VLSI Symposium 2007).", "limits": "There is no silicon channel, gate metal or fixed charge, and the layer was put at the interface by hand. The potentials have no explicit long-range electrostatics. PET-MAD's energies favour large dipoles more than r²SCAN's do, so it probably exaggerates differences between layers. The slab's free faces can set its gap. The melt's height is fixed by an assumed volume for each oxide, which the added thickness mostly repeats.", "note": "This is one small glass. Its step scatters from glass to glass by 0.6 to 1.2 V, depending on the layer, so only the mean of many is a prediction. A state's shares are as the DFT code divides it among the atoms, and another division would give other shares.", "zero_of_the_shifts": "The blank only adds HfO₂ to HfO₂, which should shift nothing, yet its vacuum step lies 0.26 ± 0.05 V from that of the stack with no layer, for an unknown cause. So the zero of these shifts is unsure by about that much, and those from the blank were mostly more negative than the measured ones.", "threshold_shift_of_all_cells_V": {"mean": -0.974, "standard_error": 0.083, "cells": 128, "mean_from_the_stack_with_no_layer": -0.709}, "r2SCAN": {"vacuum_step_hafnia_less_silica_eV": -0.451, "slab_gap_eV": 3.87, "highest_filled_state_shares": {"Si": 0.0, "O": 0.94, "Hf": 0.03, "Nb": 0.01, "Sr": 0.02}, "lowest_empty_state_shares": {"Si": 0.01, "O": 0.37, "Hf": 0.02, "Nb": 0.58, "Sr": 0.02}, "threshold_shift_V": -1.344, "largest_force_left_eV_per_angstrom": 0.088, "dopants": {"Nb": {"effective_coordination_number": 4.69, "oxygen_bond_angstrom": 1.927, "share_of_its_oxygens_on_Si": 0.33, "share_of_its_oxygens_on_Hf": 0.33}, "Sr": {"effective_coordination_number": 5.47, "oxygen_bond_angstrom": 2.548, "share_of_its_oxygens_on_Si": 0.31, "share_of_its_oxygens_on_Hf": 0.72}}, "Si_O_Si_bridges": 42, "oxygens_on_one_Si": 12, "O_O_bonds": 0}, "structure_from_the_learned_potentials": {"cell_angstrom": [10.5, 10.5, 29.0], "elements": "Si O O Si O O Si O O O O O O O O O O O Si Si O Si O O O O Si Si O O Si O O Si Si O Si O Si Si O O O O Si Si O O O O O O O Si Si O O O Si Si Si O O Si O O O Si O O O Si O O O O Hf O O O O Hf O O O O Hf O O O O O O Hf O Hf O O Hf O O O O Hf Hf Hf Hf Hf O Hf Hf Hf Hf O Hf Hf Hf O Hf O O O O Hf O Hf O O O O O O O O O O Hf O O Hf O Hf O O O Nb O Sr Sr Nb O Sr O Sr Sr O O O O Sr O O O", "tags": "0010011010001101100100001001101110110010011110000110110111001001011101011112112111121122221212222122122211212111212211221112211122121222112221121111111111111111111", "positions_angstrom": [[9.808, 4.388, 6.037], [6.827, 3.411, 7.831], [5.696, 8.689, 14.043], [0.954, 9.727, 6.485], [6.502, 7.398, 5.489], [6.161, 4.588, 10.147], [3.008, 4.495, 9.233], [2.878, 5.903, 8.393], [8.573, 7.515, 9.862], [0.759, 0.532, 5.499], [5.803, 4.938, 6.041], [9.678, 7.114, 7.493], [1.139, 6.678, 13.95], [2.849, 2.017, 11.688], [9.866, 4.404, 7.652], [2.983, 8.271, 9.334], [8.996, 3.709, 13.071], [4.779, 7.23, 7.326], [6.358, 0.833, 6.473], [6.745, 1.625, 11.542], [8.28, 4.0, 5.643], [10.03, 7.358, 5.93], [0.396, 3.266, 5.545], [7.738, 0.859, 7.372], [5.504, 5.857, 12.361], [0.888, 8.255, 5.804], [6.811, 3.658, 6.235], [9.922, 6.908, 10.686], [2.366, 9.894, 11.264], [4.859, 0.7, 7.189], [10.492, 4.197, 9.119], [5.008, 6.87, 9.908], [1.301, 3.936, 12.934], [3.263, 0.778, 7.623], [5.845, 3.361, 9.141], [3.549, 4.86, 10.741], [3.914, 7.117, 8.669], [10.159, 9.804, 7.507], [2.304, 2.66, 13.12], [6.037, 6.415, 6.684], [4.265, 3.652, 8.65], [7.742, 1.746, 14.46], [6.145, 2.009, 10.042], [1.574, 3.765, 9.15], [5.047, 5.526, 10.87], [0.844, 1.93, 6.35], [7.196, 6.24, 7.843], [6.655, 10.052, 5.492], [10.175, 5.834, 5.363], [0.607, 1.202, 10.833], [9.685, 5.159, 15.382], [2.39, 1.992, 6.913], [10.42, 5.594, 9.913], [2.216, 0.916, 10.699], [7.415, 8.677, 5.886], [0.608, 8.015, 10.601], [9.6, 3.12, 9.913], [2.967, 0.951, 9.237], [9.21, 0.554, 8.018], [8.287, 7.394, 8.261], [9.586, 1.639, 10.554], [6.299, 2.237, 5.628], [8.869, 8.301, 5.242], [2.193, 8.369, 10.77], [10.222, 1.77, 7.549], [4.892, 4.23, 16.122], [8.401, 1.589, 11.628], [2.603, 7.167, 13.534], [7.6, 8.695, 7.528], [9.025, 0.457, 9.579], [2.43, 9.941, 7.153], [7.621, 3.198, 13.678], [6.457, 2.961, 19.201], [2.741, 10.196, 16.262], [4.772, 8.706, 16.817], [6.234, 9.279, 23.747], [5.708, 4.484, 17.984], [7.475, 8.148, 18.37], [2.736, 9.281, 23.749], [9.341, 2.957, 18.594], [9.816, 8.027, 19.529], [9.731, 9.652, 18.362], [4.673, 0.676, 17.906], [4.481, 6.876, 21.745], [3.669, 6.225, 14.35], [1.053, 10.438, 18.235], [4.479, 2.878, 23.321], [9.732, 6.84, 23.706], [0.983, 9.6, 21.936], [2.733, 4.027, 23.758], [8.038, 0.358, 18.126], [6.23, 1.585, 23.692], [6.309, 0.452, 20.038], [2.733, 0.216, 22.215], [0.975, 1.63, 21.736], [6.235, 0.216, 22.219], [4.479, 1.625, 21.735], [7.761, 5.366, 17.842], [9.734, 0.22, 22.222], [9.734, 9.283, 23.754], [9.709, 5.529, 20.132], [4.484, 9.598, 21.93], [7.983, 1.629, 21.74], [4.484, 8.132, 23.325], [2.999, 9.79, 18.265], [8.094, 1.73, 19.577], [0.98, 2.878, 23.326], [10.318, 5.125, 13.486], [6.228, 4.027, 23.748], [0.879, 6.73, 19.614], [8.04, 6.574, 19.496], [5.003, 4.688, 14.105], [7.986, 8.132, 23.326], [6.156, 5.86, 20.019], [6.231, 5.466, 22.225], [2.732, 5.467, 22.231], [4.248, 6.989, 19.644], [0.495, 5.923, 17.84], [0.984, 8.134, 23.331], [9.731, 1.587, 23.696], [1.168, 3.45, 16.97], [2.996, 0.582, 19.941], [8.304, 9.305, 13.769], [9.733, 5.47, 22.232], [7.986, 6.878, 21.744], [9.962, 4.36, 17.222], [9.662, 0.507, 20.125], [2.402, 7.911, 18.813], [7.984, 4.352, 21.939], [7.987, 9.601, 21.933], [2.656, 5.728, 20.147], [2.733, 6.839, 23.702], [4.777, 8.85, 19.311], [2.729, 1.585, 23.687], [0.982, 4.353, 21.944], [6.236, 6.836, 23.696], [6.243, 9.74, 18.108], [9.822, 8.94, 16.549], [4.478, 4.349, 21.934], [7.981, 2.88, 23.326], [9.73, 4.029, 23.758], [4.702, 1.789, 19.597], [4.003, 3.344, 18.581], [0.979, 6.881, 21.748], [1.752, 1.556, 14.131], [6.996, 10.451, 14.347], [2.805, 7.366, 11.908], [8.107, 7.481, 15.932], [0.705, 9.978, 14.856], [4.283, 9.394, 15.163], [4.57, 6.095, 17.943], [3.32, 2.116, 16.077], [6.984, 9.863, 16.099], [6.871, 8.158, 11.988], [1.07, 2.154, 19.347], [3.682, 3.289, 13.797], [6.424, 2.896, 12.547], [6.945, 4.401, 14.518], [9.429, 6.535, 12.166], [2.611, 5.548, 16.631], [6.332, 0.216, 12.214], [4.952, 0.582, 14.817], [2.771, 8.68, 14.133]]}, "structure_after_r2SCAN": {"cell_angstrom": [10.5, 10.5, 29.0], "elements": "Si O O Si O O Si O O O O O O O O O O O Si Si O Si O O O O Si Si O O Si O O Si Si O Si O Si Si O O O O Si Si O O O O O O O Si Si O O O Si Si Si O O Si O O O Si O O O Si O O O O Hf O O O O Hf O O O O Hf O O O O O O Hf O Hf O O Hf O O O O Hf Hf Hf Hf Hf O Hf Hf Hf Hf O Hf Hf Hf O Hf O O O O Hf O Hf O O O O O O O O O O Hf O O Hf O Hf O O O Nb O Sr Sr Nb O Sr O Sr Sr O O O O Sr O O O", "tags": "0010011010001101100100001001101110110010011110000110110111001001011101011112112111121122221212222122122211212111212211221112211122121222112221121111111111111111111", "positions_angstrom": [[9.808, 4.388, 6.037], [6.827, 3.411, 7.831], [5.572, 9.006, 14.0], [0.954, 9.727, 6.485], [6.502, 7.398, 5.489], [6.18, 4.65, 10.104], [3.024, 4.512, 9.253], [2.878, 5.903, 8.393], [8.575, 7.581, 9.845], [0.759, 0.532, 5.499], [5.803, 4.938, 6.041], [9.678, 7.114, 7.493], [1.217, 6.802, 13.995], [2.867, 2.197, 11.594], [9.866, 4.404, 7.652], [3.004, 8.308, 9.306], [9.034, 3.894, 13.045], [4.779, 7.23, 7.326], [6.358, 0.833, 6.473], [6.782, 1.769, 11.508], [8.28, 4.0, 5.643], [10.03, 7.358, 5.93], [0.396, 3.266, 5.545], [7.738, 0.859, 7.372], [5.569, 6.041, 12.292], [0.888, 8.255, 5.804], [6.811, 3.658, 6.235], [9.949, 7.02, 10.637], [2.392, 10.008, 11.223], [4.859, 0.7, 7.189], [10.499, 4.262, 9.128], [5.032, 6.932, 9.87], [1.296, 4.206, 12.694], [3.263, 0.778, 7.623], [5.848, 3.406, 9.131], [3.598, 4.933, 10.732], [3.914, 7.117, 8.669], [10.159, 9.804, 7.507], [2.324, 2.98, 12.967], [6.037, 6.415, 6.684], [4.265, 3.652, 8.65], [7.741, 1.958, 14.384], [6.172, 2.06, 10.005], [1.575, 3.807, 9.175], [5.095, 5.607, 10.838], [0.844, 1.93, 6.35], [7.196, 6.24, 7.843], [6.655, 10.052, 5.492], [10.175, 5.834, 5.363], [0.628, 1.285, 10.805], [9.569, 5.552, 15.272], [2.39, 1.992, 6.913], [10.417, 5.681, 9.882], [2.239, 1.033, 10.677], [7.415, 8.677, 5.886], [0.626, 8.133, 10.515], [9.596, 3.182, 9.899], [2.993, 1.002, 9.219], [9.21, 0.554, 8.018], [8.287, 7.394, 8.261], [9.603, 1.705, 10.537], [6.299, 2.237, 5.628], [8.869, 8.301, 5.242], [2.208, 8.483, 10.727], [10.222, 1.77, 7.549], [4.874, 4.671, 16.067], [8.435, 1.664, 11.625], [2.611, 7.44, 13.536], [7.6, 8.695, 7.528], [9.042, 0.499, 9.582], [2.43, 9.941, 7.153], [7.629, 3.407, 13.608], [6.428, 3.536, 19.077], [2.662, 10.683, 16.115], [4.658, 9.247, 16.77], [6.213, 9.919, 23.613], [5.704, 5.052, 17.898], [7.443, 8.74, 18.316], [2.715, 9.921, 23.615], [9.3, 3.528, 18.469], [9.808, 8.633, 19.4], [9.691, 10.254, 18.239], [4.624, 1.254, 17.773], [4.46, 7.516, 21.611], [3.772, 6.606, 14.321], [1.018, 11.036, 18.096], [4.458, 3.518, 23.187], [9.711, 7.48, 23.572], [0.962, 10.24, 21.802], [2.712, 4.666, 23.624], [7.989, 0.945, 17.973], [6.209, 2.225, 23.558], [6.279, 1.05, 19.905], [2.712, 0.856, 22.082], [0.954, 2.27, 21.602], [6.214, 0.856, 22.085], [4.458, 2.265, 21.601], [7.751, 5.961, 17.734], [9.713, 0.86, 22.088], [9.713, 9.923, 23.62], [9.7, 6.132, 19.997], [4.463, 10.238, 21.796], [7.962, 2.269, 21.606], [4.463, 8.772, 23.192], [2.957, 10.357, 18.144], [8.055, 2.305, 19.445], [0.959, 3.518, 23.192], [10.326, 5.352, 13.438], [6.206, 4.667, 23.615], [0.854, 7.332, 19.476], [8.02, 7.169, 19.403], [5.011, 5.005, 14.074], [7.964, 8.772, 23.192], [6.13, 6.443, 19.9], [6.21, 6.106, 22.091], [2.71, 6.107, 22.097], [4.23, 7.574, 19.509], [0.465, 6.509, 17.696], [0.962, 8.774, 23.197], [9.71, 2.227, 23.562], [1.147, 4.009, 16.849], [2.96, 1.176, 19.814], [8.203, 9.477, 13.721], [9.712, 6.11, 22.098], [7.965, 7.518, 21.61], [9.939, 4.916, 17.131], [9.636, 1.116, 19.983], [2.383, 8.482, 18.66], [7.962, 4.992, 21.805], [7.966, 10.241, 21.799], [2.633, 6.334, 20.002], [2.712, 7.479, 23.568], [4.73, 9.449, 19.227], [2.708, 2.225, 23.553], [0.961, 4.993, 21.81], [6.215, 7.476, 23.562], [6.198, 10.301, 18.022], [9.805, 9.466, 16.462], [4.457, 4.989, 21.8], [7.96, 3.52, 23.192], [9.709, 4.669, 23.624], [4.662, 2.377, 19.472], [3.96, 3.959, 18.515], [0.958, 7.521, 21.614], [1.754, 1.936, 14.024], [6.928, 10.699, 14.27], [2.805, 7.527, 11.9], [8.16, 7.916, 15.892], [0.628, 10.433, 14.728], [4.173, 9.809, 15.083], [4.595, 6.678, 17.811], [3.269, 2.577, 15.969], [6.93, 10.206, 16.032], [6.769, 8.376, 11.975], [1.038, 2.732, 19.228], [3.685, 3.65, 13.642], [6.487, 3.086, 12.433], [6.931, 4.593, 14.444], [9.492, 6.719, 12.138], [2.608, 6.056, 16.603], [6.294, 0.392, 12.168], [4.924, 0.953, 14.686], [2.652, 8.979, 14.088]]}, "run_times": ["melt and quench of 2 cells with the learned potential PET-MAD, 64 runs (163 atoms): 3,030 to 8,620 s each on 4 vCPUs (AMD EPYC, Intel Xeon).", "r²SCAN relaxation, 128 runs (163 atoms): 146 to 1,236 s each on 16 vCPUs (AMD EPYC, Intel Xeon).", "HSE06 single point, 4 runs (163 atoms): 432 to 804 s each on 16 vCPUs (AMD EPYC)."]}